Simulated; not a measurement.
{"formula": "Y2Rh2Al", "space_group": "C2/c", "property": "orbital make-up of the electronic states", "method": {"name": "r²SCAN, with Löwdin's projections of the states", "program": "our DFT code", "known_error": "In our tests on 61 crystals, our DFT code and VASP agreed within 0.05 eV on a centre and 1 point on a share nine times in ten, but another choice of orbitals often changes a share by 10 to 60% of itself, and typically moves a centre by 0.1 eV, or by 0.3 for an early metal's d and 0.7 for a metal's p."}, "notes": ["Our DFT code projects the states on free atoms' orbitals, made orthogonal by Löwdin's method, and our own script averages over energy, so counts and shares are approximate.", "A shell's centre is the mean energy of the middle 80% of its filled states, over all its element's atoms, and its marks are the means around their 10% and 90% points. Its count includes its share of the bonds, so a formally empty shell has one too.", "Energies are from the Fermi level, and states are counted down to −12 eV, or −17 for Y 4d and Al 3p. A shell may have gaps between its marks, so its centre is a mean and needn't be a level. Weight in a distant band can pull a mark far out, and the centre too.", "Densities of states are of both spins, and are converged to about 5%, except beside narrow peaks and in dips. Those at the Fermi level are averaged over about 0.1 eV, so beside a steep edge they take in its tail.", "The rest of the states lies in shells that aren't named, such as most elements' outer s, or in no orbital, as between the atoms. Most metals' empty p shells aren't projected on, so their neighbours' counts and shares take in part of that weight.", "The d shell of Y is wide enough to take in part of the neighbours' states, so its weight in the filled states and at the Fermi level can be too high."], "caution": "The crystal's structure or ground state is in some doubt; see the notes after the results.", "values": {"filled_shells": {"Y 4d": {"electrons_per_atom": 1.9, "centre_eV": -2.38, "lower_mark_eV": -4.6, "upper_mark_eV": -0.4}, "Rh 4d": {"electrons_per_atom": 8.5, "centre_eV": -2.56, "lower_mark_eV": -3.8, "upper_mark_eV": -1.3}, "Al 3p": {"electrons_per_atom": 2.2, "centre_eV": -2.8, "lower_mark_eV": -4.4, "upper_mark_eV": -0.4}}, "states_at_the_fermi_level_per_eV_per_atom": 0.5, "mean_states_per_eV_per_atom_in_ranges_from_the_fermi_level": {"−1.5 to 0 eV": 0.64, "−0.3 to 0 eV": 0.55, "0 to 0.3 eV": 0.54, "0 to 1.5 eV": 0.73}, "shares_at_the_fermi_level_percent": {"Y 4d": 40, "Rh 4d": 25, "Al 3p": 20, "the rest": 15}, "states_at_the_fermi_level_per_eV_per_atom_of_its_element": {"Y 4d": 0.5, "Rh 4d": 0.31, "Al 3p": 0.51}}, "structure": {"cell": {"a": 10.107, "b": 5.465, "c": 7.528, "beta": 104.1}, "sites": [["Y", "8f", 0.1472, 0.145, 0.1492], ["Rh", "8f", 0.1313, 0.3629, 0.5064], ["Al", "4e", 0, 0.6299, 0.25]], "relaxed_in": "r²SCAN", "starting_structure": "a calculated one from the Alexandria database"}, "ground_state": {"method": "r²SCAN", "program": "our DFT code", "energy_above_hull_meV_per_atom": 11, "magnetic_order": "none"}, "notes_on_the_results": {"notes": ["Within 1.5 eV of the Fermi level the density of states, per eV and atom and averaged over about 0.1 eV, is highest (0.99) at +0.95 eV. Within 1.5 eV of the Fermi level it is lowest (0.43) at −0.70 eV.", "The remaining notes are on the crystal's structure and ground state.", "The crystal lies 11 meV per atom above another structure of this formula, one from Alexandria in space group Immm."]}, "run_times": {"this_property": ["Our DFT code, r²SCAN single point with density of states (10 atoms, 320 k-points, 1,764-point k-mesh for the density of states): 43 s on 16 vCPUs (AMD EPYC)."]}}